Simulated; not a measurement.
{"formula": "AuSe4S2Cl2", "space_group": "P-1", "property": "band gap", "method": {"name": "HSE06, without phonons or spin–orbit coupling, but for the values that name the coupling", "program": "dft", "known_error": "We have no test on such magnets, and in our tests on 44 magnetic insulators of 3d metals HSE06 missed the measured gap by 0.7 eV on average."}, "notes": ["Whether the gap is direct is judged in the zone of the magnetic cell, which is twice as large as the crystal's primitive cell and folds its bands.", "That is with the moments along c, and is only an estimate, since a magnet's band edges may be other states in the two methods.", "The remaining notes are on the crystal's structure and ground state.", "r²SCAN+rVV10 can choose the wrong magnetic order, or give one to a crystal that really has none."], "structure": {"cell": {"a": 4.227, "b": 7.592, "c": 7.885, "alpha": 67.12, "beta": 81.92, "gamma": 85.85}, "sites": [["Au", "1a", 0, 0, 0], ["Se", "2i", 0.1467, 0.2356, 0.4726], ["Se", "2i", 0.198, 0.7232, 0.2748], ["S", "2i", -0.0305, 0.4809, 0.2449], ["Cl", "2i", 0.4035, 0.8829, 0.8136]], "relaxed_in": "r²SCAN+rVV10", "starting_structure": "a calculated one, made by putting other elements into a structure from the Materials Project or the Crystallography Open Database and relaxing it with the learned potential PET-OMat"}, "values": {"band_gap_eV": 1.05, "gap_type": "indirect", "least_direct_gap_eV": 1.17, "band_gap_with_spin_orbit_eV": 1.04, "sizes_of_the_largest_moments_within_atomic_spheres_μB": {"Au": 0.36, "Cl": 0.11}}, "ground_state": {"method": "r²SCAN+rVV10", "program": "dft", "energy_above_hull_meV_per_atom": 67, "band_gap_eV": 0.4, "band_gap_with_spin_orbit_eV": 0.39, "magnetic_order": "antiferromagnetic"}, "notes_on_the_results": {"notes": ["The gap with spin–orbit coupling is HSE06's, less the 0.01 eV that the coupling takes from the gap in r²SCAN+rVV10 on this structure."]}, "run_times": {"this_property": ["HSE06 single point with band energies (18 atoms, 3×3×3 k-mesh, bands at 12 k-points, spin-polarised): 79 s on 32 vCPUs (Intel Xeon)."]}}